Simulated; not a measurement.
{"film": "amorphous Ga–Zn oxide (Ga:Zn = 5:1)", "defect": "an oxygen vacancy", "method": "Plane-wave PAW DFT in VASP 6.6.1, with the potentials In_d, Ga_d_GW, Zn, O and H, at 450 eV, in a periodic amorphous cell of about 72 metal atoms, made self-consistent at the one k-point (¼, ¼, ¼). Each run begins with a rough one in PBEsol, which in a charged cell gives a BRMIX warning, as it starts from neutral atoms. Every run is a single point at a structure that r²SCAN relaxed in our DFT code, in a cell that a learned potential had quenched. A defect's structure is a minimum from a search about one site. It needn't be the lowest there, nor its charge the stable one. The cell has one defect for about 100 O, and a uniform background cancels any charge. Its O are matched to the perfect film's by the least movement, which also names any vacant site, and a distance from the defect is from the nearest of that site and its H. r²SCAN and LAK are meta-GGAs, and HSE06 is a screened hybrid. A hyperfine coupling, as ESR or ENDOR sees it, is between the cell's one unpaired electron and a nucleus, with the atoms at rest, scalar relativity and no spin–orbit coupling. It has an isotropic (Fermi contact) part and a dipolar one, and its principal values include both. The core's polarisation is included for O, and left out for the metals. The nuclear g-factors are 5.586 for ¹H, −0.758 for ¹⁷O, 1.231 for ¹¹⁵In, 1.344 for ⁶⁹Ga and 0.350 for ⁶⁷Zn, from PySCF's table. An atom's spin is that within its own sphere, so the atoms' spins add up to less than one, and H's small sphere holds only about 37% of a neutral H atom's. The spread is the share of the atoms over which the spin lies, by the participation ratio of their spins' sizes. The pattern's standard deviation is that in field of all the ESR lines together, resolved splittings included, from the couplings of all the cell's In, Ga and H, taken as those isotopes, over all directions, at a g of 2 and in a much greater field. It isn't one line's width, and where one nucleus gives most of it, ESR may see separate lines. In, Ga and Zn count as bonded to O within 2.65, 2.35 and 2.5 Å, and to H within 2.45, 2.2 and 2.25, and H to O within 1.3.", "film's_making": "The film is modelled by 8 cubic, periodic and stoichiometric cells of 174 atoms, with no surface and no hydrogen of their own. A learned potential cooled each from a melt, at 10 K/ps from 1,900 to 700 K, at no pressure. r²SCAN relaxed the cells to zero pressure, though a cube keeps a shear stress of about 1 GPa, and aged them: it put a vacancy (neutral, and +2) or a proton at each O, or a hydride beside each metal atom, relaxed, undid that and relaxed again, and kept any form that was over 0.04 eV lower with no O–O or metal–metal bond. A wider search can still find lower ones. A sputtered or ALD film isn't made so, and its structure may differ.", "known_errors": "Such a form is almost never the stable one, and many sites have none. Of about 2,100, 99% lay over the mean of the two neighbouring charges in HSE06, and a neutral H atom by 1.7 to 3.2 eV. In eight small radicals in r²SCAN, each element's largest principal values were on average within 3% of those of PySCF with all electrons. In another, whose spin lies in a p orbital of O, r²SCAN's isotropic part there was 50% too large, and HSE06's 4%. At a Zn with spin in its d shell, the core's term that is left out can exceed the isotropic coupling. In six defects' cells in r²SCAN, four k-points moved the largest isotropic coupling by at most 3%, though in three the gap closed, so a larger cell, which wasn't tried, might not hold the electron so. LAK's and HSE06's values are at r²SCAN's structure, and would differ at their own. No second code has repeated a film.", "lab_check": "Against the largest principal values at ten nuclei, of interstitial Zn in ZnSe, H in CaF₂, muonium in MgO and the radicals ZnH, GaO and InO, HSE06's median miss was 5%, with eight within 30%, which passes our bars of 15% and three quarters. r²SCAN's was 5%, and LAK's 6%. But the only Ga and In among them, in GaO and InO, were 46 and 68% too small in HSE06, 30 and 44% in r²SCAN, and 10 and 12% in LAK. We found no measured coupling of a vacancy, or in a film.", "series": "Hyperfine couplings: oxygen vacancies in amorphous Ga–Zn oxide (Ga:Zn = 5:1)", "cell": {"name": "cell 6, site 129", "atoms_with_no_defect": "Ga60 Zn12 O102", "side_Å": 12.78, "film's_density_g/cm³": 5.2}, "charge": "+1", "metals_about_the_vacant_site_in_the_perfect_film": "GaZn2", "atoms_within_4_Å_of_the_defect_or_described_below,_by_their_numbers_in_this_cell,_xyz_in_Å": "the vacant site: 0.00 0.00 0.00; Ga 37: -1.78 0.25 0.48; Zn 70: 0.76 -0.91 -1.97; Zn 71: 2.29 0.75 0.61; O 120: -1.31 2.00 1.05; O 146: 2.34 0.00 -1.42; O 99: 2.26 -0.66 1.98; O 80: -3.03 0.28 -0.93; O 95: -2.70 -0.75 1.70; O 172: -0.20 0.00 -3.31; Ga 47: -0.18 2.09 2.58; O 168: 1.59 1.99 2.25; O 123: 0.60 2.48 -2.28; O 166: -1.59 -3.08 -0.02; O 156: -0.49 0.43 3.46; Ga 12: 1.02 -0.61 3.34; O 78: 0.61 -2.84 -2.06; Ga 7: -1.01 1.67 -2.98; Zn 68: 2.42 1.98 -2.09; O 81: 2.87 2.48 -0.24; O 164: -2.03 2.79 -1.73; Ga 32: -1.13 -3.38 -1.73; Ga 16: -4.22 -0.10 2.63; Ga 36: -3.65 1.86 -1.82", "electrons": "one more than O²⁻, OH⁻, H⁻ and H₂ need", "spin's_spread": {"r²SCAN": 0.026, "LAK": 0.028, "HSE06": 0.023}, "atom_with_the_most_spin_in_its_sphere": {"r²SCAN": "Ga 37", "LAK": "Ga 37", "HSE06": "Ga 37"}, "nuclei,_which_are_any_H_and_the_atoms_with_the_most_spin_or_contact_density": [{"nucleus": "⁶⁹Ga of atom 37", "neighbours": "O at 1.83, 1.89 and 1.90 Å; nearest metal Ga at 3.22 Å", "from_the_defect_Å": 1.85, "in_the_perfect_film": "O at 1.82, 1.85, 1.90 and 1.92 Å; nearest metal Ga at 3.16 Å", "moved_from_there_Å": 0.14, "spin_in_s,_p_and_d": {"r²SCAN": "0.125 0.108 0.005", "LAK": "0.126 0.104 0.004", "HSE06": "0.128 0.110 0.008"}, "isotropic_coupling_MHz": {"r²SCAN": 2440, "LAK": 2492, "HSE06": 2472}, "principal_values_MHz": {"r²SCAN": [2370, 2371, 2579], "LAK": [2419, 2420, 2638], "HSE06": [2400, 2401, 2616]}}, {"nucleus": "¹⁷O of atom 120", "neighbours_(and_how_many_O_each_metal_has)": "Ga at 1.90 Å (4 O), Ga at 1.90 Å (3 O), Ga at 2.01 Å (5 O)", "from_the_defect_Å": 2.61, "in_the_perfect_film": "Ga at 1.91 Å (4 O), Ga at 1.92 Å (4 O), Ga at 2.07 Å (6 O)", "moved_from_there_Å": 0.28, "spin_in_s,_p_and_d": {"r²SCAN": "0.008 0.059 0.000", "LAK": "0.008 0.064 0.000", "HSE06": "0.008 0.056 0.000"}, "isotropic_coupling_MHz": {"r²SCAN": -72.3, "LAK": -73.6, "HSE06": -72.5}, "principal_values_MHz": {"r²SCAN": [-60.1, -60.5, -96.3], "LAK": [-61.5, -61.8, -97.6], "HSE06": [-60.6, -61.0, -95.9]}}, {"nucleus": "¹⁷O of atom 80", "neighbours_(and_how_many_O_each_metal_has)": "Ga at 1.84 Å (4 O), Ga at 1.89 Å (3 O), Ga at 1.91 Å (5 O)", "from_the_defect_Å": 3.19, "in_the_perfect_film": "Ga at 1.84 Å (4 O), Ga at 1.90 Å (4 O), Ga at 1.92 Å (5 O)", "moved_from_there_Å": 0.1, "spin_in_s,_p_and_d": {"r²SCAN": "0.007 0.043 0.000", "LAK": "0.007 0.047 0.000", "HSE06": "0.007 0.041 0.000"}, "isotropic_coupling_MHz": {"r²SCAN": -61.2, "LAK": -61.8, "HSE06": -61.3}, "principal_values_MHz": {"r²SCAN": [-52.1, -52.4, -79.0], "LAK": [-52.7, -53.0, -79.7], "HSE06": [-52.3, -52.8, -78.8]}}, {"nucleus": "⁶⁷Zn of atom 70", "neighbours": "O at 1.89, 1.91 and 1.93 Å; nearest metal Ga at 2.97 Å", "from_the_defect_Å": 2.3, "in_the_perfect_film": "O at 1.95, 1.95, 1.96 and 2.02 Å; nearest metal Zn at 2.98 Å", "moved_from_there_Å": 0.36, "spin_in_s,_p_and_d": {"r²SCAN": "0.007 0.011 0.006", "LAK": "0.004 0.010 0.009", "HSE06": "0.006 0.010 0.005"}, "isotropic_coupling_MHz": {"r²SCAN": 29.5, "LAK": 19.4, "HSE06": 27.1}, "principal_values_MHz": {"r²SCAN": [26.6, 26.9, 35.1], "LAK": [16.1, 16.4, 25.6], "HSE06": [24.3, 24.5, 32.4]}}, {"nucleus": "⁶⁹Ga of atom 16", "neighbours": "O at 1.90, 1.90, 1.94, 1.95 and 2.00 Å; nearest metal Ga at 2.98 Å", "from_the_defect_Å": 4.97, "in_the_perfect_film": "O at 1.89, 1.92, 1.94, 1.95 and 2.00 Å; nearest metal Ga at 2.98 Å", "moved_from_there_Å": 0.04, "spin_in_s,_p_and_d": {"r²SCAN": "0.004 0.003 0.001", "LAK": "0.004 0.003 0.001", "HSE06": "0.004 0.003 0.001"}, "isotropic_coupling_MHz": {"r²SCAN": 80.0, "LAK": 72.7, "HSE06": 68.4}, "principal_values_MHz": {"r²SCAN": [77.6, 77.9, 84.5], "LAK": [70.1, 70.3, 77.6], "HSE06": [66.0, 66.3, 72.9]}}, {"nucleus": "⁶⁹Ga of atom 36", "neighbours": "O at 1.84, 1.87, 1.91, 1.97 and 2.08 Å; nearest metal Ga at 2.89 Å", "from_the_defect_Å": 4.48, "in_the_perfect_film": "O at 1.85, 1.87, 1.92, 1.96 and 2.07 Å; nearest metal Ga at 2.89 Å", "moved_from_there_Å": 0.04, "spin_in_s,_p_and_d": {"r²SCAN": "0.002 0.002 0.001", "LAK": "0.002 0.002 0.001", "HSE06": "0.002 0.002 0.001"}, "isotropic_coupling_MHz": {"r²SCAN": 39.8, "LAK": 33.5, "HSE06": 35.8}, "principal_values_MHz": {"r²SCAN": [37.7, 38.5, 43.2], "LAK": [31.3, 32.0, 37.1], "HSE06": [33.8, 34.6, 39.1]}}], "ESR_pattern's_standard_deviation_mT": {"whole": {"r²SCAN": 97.6, "LAK": 99.7, "HSE06": 98.9}, "without_the_nucleus_that_adds_most": {"r²SCAN": 4.2, "LAK": 3.7, "HSE06": 3.6}}, "run_times": ["r²SCAN single point with spin, and hyperfine couplings, in VASP (173 atoms): 1,987 s on 16 vCPUs (AMD EPYC).", "LAK single point with spin, and hyperfine couplings, in VASP (173 atoms): 2,835 s on 16 vCPUs (AMD EPYC).", "HSE06 single point with spin, and hyperfine couplings, in VASP (173 atoms): 4,743 s on 32 vCPUs (Intel Xeon)."]}